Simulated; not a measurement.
{"formula": "NdOsSi3", "space_group": "I4mm", "property": "optical response and colour of a metal", "method": {"name": "r²SCAN", "program": "our DFT code", "known_error": "In our tests on 21 metals, its reflectance near 633 nm missed the measured one by 4 percentage points in the median, but by 19 to 28 in copper, TiN and AuAl₂, and in an earlier test by 38 in VN."}, "notes": ["The spectrum is that of independent particles, without local fields or spin–orbit coupling. The free electrons' damping isn't calculated, but taken as 0.1 eV. The transitions between bands are smeared by 0.1 eV, and their lifetimes, which would smooth peaks and dips, are left out.", "A reflectance is a flat surface's at normal incidence, and the colour is that of its mirror reflection in daylight. They and ε are means over polarisations. The film is free-standing and has that mean ε, and the sunlight is AM1.5G. The sphere is far smaller than the wavelength, and a value for a range is a mean over photon energy.", "The 4f electrons of Nd are held in the core, so every transition from or to them is missing.", "The lowest plasmon is taken as the first energy at which ε₁ rises through zero with an ε₂ under 2, or under 5 if that zero is sharp. The strongest peak of energy loss can lie far higher. Over 8 eV ε₁ often grazes zero, so the plasmon can be many eV wide, and another zero could have counted. Its energy hasn't been tested against measurement.", "The remaining notes are on the crystal's structure and ground state.", "Nd is calculated as trivalent, with its 4f electrons held in the core, so their moment and levels are left out. Its PAW file is pslibrary's, regenerated with an added f projector that was set by agreement with VASP.", "The ground state's values with spin–orbit coupling are our DFT code's without it, plus the changes that VASP finds in r²SCAN, since our DFT code can't add it with our PAW files that hold 4f electrons in the core."], "structure": {"cell": {"a": 4.241, "c": 9.942}, "sites": [["Nd", "2a", 0, 0, 0], ["Os", "2a", 0, 0, 0.3434], ["Si", "2a", 0, 0, 0.5786], ["Si", "4b", 0, 0.5, 0.2376]], "relaxed_in": "r²SCAN", "starting_structure": "a calculated one from the Materials Project"}, "values": {"unscreened_plasma_energy_of_free_electrons_eV": 4.25, "least_unscreened_plasma_energy_over_polarisations_eV": 3.84, "polarisation_of_plasmon_and_onset": "along c", "lowest_plasmon_eV": 17.68, "interband_onset_eV": null, "reflectance_percent": {"450 nm": 56, "550 nm": 54, "633 nm": 52, "650 nm": 54}, "permittivity_at_633_nm": {"ε1": 4.5, "ε2": 24}, "interband_ε2": {"0.5 eV": 9.0, "0.75 eV": 13, "1 eV": 31, "1.25 eV": 30, "1.5 eV": 25, "2 eV": 24, "3 eV": 15, "5 eV": 11}, "colour_CIELAB": {"L*": 78, "a*": -1, "b*": -1, "C*": 2}, "sunlight_absorbed_by_an_opaque_piece_percent": 44, "daylight_through_a_10_nm_film_percent": 18, "width_of_hyperbolic_range_eV": 0.0, "absorption_of_a_small_sphere_in_water_um2_per_um3": {"400 to 700 nm": 12, "700 to 1350 nm": 4.1}, "mean_interband_ε2_from_800_to_2500_nm": 23}, "ground_state": {"method": "r²SCAN", "program": "our DFT code", "energy_above_hull_meV_per_atom": 17, "magnetic_order_without_4f_moments": "none"}, "notes_on_the_results": {"notes": ["The free electrons' plasma energy is 4.25 eV (3.8 across c and 5.0 along c). The plasmon is given for light polarised along c, where the crystal conducts best. That polarisation's ε₁ first rises through zero at 0.79 eV, but with an ε₂ of 23 that is too damped to count as a plasmon. The lowest zero that is sharp, or has little loss, is the plasmon at 17.68 eV.", "Up to 8 eV, the mean ε₂ of the transitions between bands has local peaks of 37 at 1.1 eV and 30 at 1.7 eV. For light polarised along c, the ε₂ of the transitions between bands is already over 1 at 0.3 eV, the lowest energy that is looked at, so no onset is given. A clear window, in which it stays under 1 just above the plasmon, is looked for only where the plasmon lies under 5 eV.", "At 633 nm, by axis, ε is 5.2 + 30i across c and 3.2 + 12i along c. Depending on the polarisation, it reflects 58% across c and 41% along c, a contrast of 17 points.", "The absorption of a small sphere of it in water has no strong, clear peak between 0.5 and 5 eV, but rises to 42 μm² per μm³ by 5 eV. The sphere's plasmon needs ε₁ near −3.5 and a small ε₂.", "From 2.37 eV to 3.69 eV, ε₁ is negative for one polarisation and positive for another, and that is the widest of several such stretches. But to count as hyperbolic it has to be larger in size than ε₂ in both, and no such range is 0.05 eV wide. Within that stretch it comes nearest at 3.27 eV, where ε is −3.4 + 14i across c and 3.2 + 14i along c."]}, "run_times": {"this_property": ["Our DFT code, r²SCAN single point with independent-particle optics (5 atoms, 600 k-points, 37 empty bands): 3.7 min on 4 vCPUs (AMD EPYC)."]}}